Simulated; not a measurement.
{"formula": "K2AgCuF6", "space_group": "Fm-3m", "property": "altermagnetism and spin splitting", "method": {"name": "r²SCAN+U (U = 3 eV on Cu)", "program": "dft", "known_error": "Its classing of a given order agreed with a second analysis for all 137 antiferromagnets in our tests, so it is as sure as the calculated order and structure."}, "notes": ["The remaining notes are on the crystal's structure and ground state.", "In our tests on five chlorides and bromides, the gap in r²SCAN with a U was up to 1.5 eV too narrow. We have tested no fluoride, whose gap may be several eV too narrow.", "r²SCAN+U can choose the wrong magnetic order, or give one to a crystal that really has none.", "Where Cu is beyond divalent, the gap and the moments can be false: r²SCAN with a U gave both to LaCuO₃, whose films are paramagnetic metals (Wang et al., arXiv:2504.07369, 2025)."], "values": {"is_altermagnet": false, "largest_spin_moment_within_a_sphere_μB": 1.01}, "structure": {"cell": {"a": 8.357}, "sites": [["K", "8c", 0.25, 0.25, 0.25], ["Ag", "4a", 0, 0, 0], ["Cu", "4b", 0.5, 0.5, 0.5], ["F", "24e", 0.2697, 0, 0]], "relaxed_in": "r²SCAN+U (U = 3 eV on Cu)", "starting_structure": "a calculated one from the Open Quantum Materials Database"}, "ground_state": {"method": "r²SCAN+U", "program": "dft", "energy_above_hull_meV_per_atom": 18, "magnetic_order": "antiferromagnetic"}, "notes_on_the_results": {"notes": ["In the calculated order, spins are opposed in 2/3 of the Cu–Cu pairs at 5.91 Å and in 1/3 at 8.36 Å. The real crystal's pattern can be another.", "It isn't an altermagnet, since a translation takes one spin's atoms to the other's, which makes the two spins' bands the same at every k-point.", "The remaining notes are on the crystal's structure and ground state.", "Another structure of this formula, one from OQMD in space group P2_1/c, lies 12 meV per atom below the crystal."]}}